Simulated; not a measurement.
{"formula": "SrZn2N2", "space_group": "P-3m1", "property": "Seebeck coefficient against doping and temperature", "of": {"carriers": "electrons"}, "method": {"name": "Boltzmann equation at a constant relaxation time, on HSE06's bands with spin–orbit coupling, as our own script fitted them to its levels and r²SCAN's", "program": "The DFT code and BoltzTraP2 26.3.1", "known_error": "In our tests on 16 doped crystals with gaps under 1 eV in r²SCAN, it missed 66 measured coefficients by 20 μV/K in the median, and nine in ten by under 70."}, "notes": ["BoltzTraP2 interpolated the bands from 157 k-points that symmetry leaves distinct, and misses further points near the edges by about 2 meV.", "Each mass is that of one parabolic band with as many electrons and the same conductivity or Seebeck coefficient.", "The values without an axis are for grains of all orientations side by side.", "While one sign of carrier conducts, the coefficient depends on how the relaxation time changes with energy, and not on its length. The second set of values has scattering in proportion to the density of states, which in doped crystals missed measurements by more, nearly always falling short, and sometimes had the wrong sign.", "The highest power factor is sought among the dopings of 10¹⁷ to 10²¹ per cm³ that give the coefficient the carriers' own sign, and leave the Fermi level within 0.5 eV of the gap.", "Doping only moves the Fermi level in the static crystal's bands, which is crude at 10²¹ per cm³. Phonon drag and polarons are left out, and whether the crystal can be so doped or so heated isn't calculated."], "caution": "Some of these results are doubtful; see the notes after them.", "values": {"net_doping_per_cm3": [1e+18, 1e+19, 1e+20, 1e+21], "seebeck_coefficient_microvolt_per_K": {"300 K": [-263, -100, -27, null], "600 K": [-354, -170, -54, null], "900 K": [-410, -221, -80, null]}, "seebeck_coefficient_with_scattering_by_density_of_states_microvolt_per_K": {"300 K": [-212, -64, -9, null], "600 K": [-298, -121, -20, null], "900 K": [-350, -163, -34, null]}, "seebeck_coefficient_by_axis_microvolt_per_K": {"a": {"300 K": [-262, -100, -27, null], "600 K": [-353, -170, -53, null], "900 K": [-409, -220, -79, null]}, "c": {"300 K": [-264, -101, -28, null], "600 K": [-355, -172, -55, null], "900 K": [-411, -222, -81, null]}}, "conductivity_over_relaxation_time_1e18_per_ohm_m_s": {"300 K": [0.16, 1.5, 12, null], "600 K": [0.15, 1.5, 11, null], "900 K": [0.14, 1.4, 11, null]}, "conductivity_over_relaxation_time_by_axis_1e18_per_ohm_m_s": {"a": {"300 K": [0.17, 1.6, 12, null], "600 K": [0.15, 1.5, 11, null], "900 K": [0.14, 1.4, 11, null]}, "c": {"300 K": [0.16, 1.5, 12, null], "600 K": [0.15, 1.4, 12, null], "900 K": [0.14, 1.4, 11, null]}}, "undoped_seebeck_coefficient_microvolt_per_K": {"900 K": -599}, "undoped_seebeck_coefficient_with_scattering_by_density_of_states_microvolt_per_K": {"900 K": -912}, "undoped_seebeck_coefficient_by_axis_microvolt_per_K": {"a": {"900 K": -560}, "c": {"900 K": -684}}, "undoped_conductivity_over_relaxation_time_1e18_per_ohm_m_s": {"900 K": 0.00021}, "undoped_conductivity_over_relaxation_time_by_axis_1e18_per_ohm_m_s": {"a": {"900 K": 0.00022}, "c": {"900 K": 0.0002}}, "undoped_carriers_of_each_sign_per_cm3": {"900 K": 1200000000000000.0}, "fermi_level_above_the_conduction_band_bottom_eV": {"300 K": [-0.01, 0.09, 0.39, null], "600 K": [-0.08, 0.07, 0.38, null], "900 K": [-0.17, 0.03, 0.37, null]}, "conductivity_mass_in_electron_masses": {"300 K": [0.17, 0.18, 0.24, null], "600 K": [0.18, 0.19, 0.25, null], "900 K": [0.2, 0.2, 0.25, null]}, "seebeck_mass_in_electron_masses": {"300 K": [0.16, 0.17, 0.19, null], "600 K": [0.17, 0.17, 0.2, null], "900 K": [0.17, 0.18, 0.2, null]}, "highest_power_factor_over_relaxation_time_1e10_W_per_m_K2_s": {"300 K": 1.6, "600 K": 4.4, "900 K": 7.9}, "doping_at_that_power_factor_per_cm3": {"300 K": 6e+18, "600 K": 2e+19, "900 K": 3e+19}, "seebeck_coefficient_at_that_power_factor_microvolt_per_K": {"300 K": -132, "600 K": -135, "900 K": -135}, "gap_of_these_bands_eV": 1.65}, "structure": {"cell": {"a": 3.528, "c": 6.224}, "sites": [["Sr", "1a", 0, 0, 0], ["Zn", "2d", "1/3", "2/3", 0.3714], ["N", "2d", "1/3", "2/3", 0.7232]], "relaxed_in": "r²SCAN", "starting_structure": "a calculated one from the Materials Project"}, "ground_state": {"method": "r²SCAN", "program": "dft", "energy_above_hull_meV_per_atom": 0, "magnetic_order": "none"}, "notes_on_the_results": {"notes": ["The bands are r²SCAN's, corrected by a fit to HSE06's own levels at 69 k-points. Near the edges the fit misses a point that is left out of it by about 2 meV, on average.", "The bands have a gap of 1.65 eV, against a gap of 0.94 eV in r²SCAN with spin–orbit coupling.", "Within 0.3 eV of their bottom, the conduction bands have minima at Γ (one valley).", "The undoped values hang on the gap, and the coefficient above all on the assumption that electrons and holes have the same relaxation time. At 900 K they hold only for a perfect crystal, since a real one's defects can outnumber so few carriers. At 900 K the coefficient can be tens of μV/K off, since the sums count no state over 18 kT from the Fermi level. At 300 and 600 K the gap is too wide for the sums to give them.", "A null Seebeck coefficient at one doping is where the Fermi level would lie over 0.5 eV beyond the gap, which wasn't calculated.", "The remaining notes are on the crystal's structure and ground state.", "Learned potentials relaxed some other structures of this formula and put them higher, and DFT didn't calculate them, so one may still be lower.", "At its size, the gap in r²SCAN is typically 20 to 40% too narrow, by our tests, and can be under half the real one."]}, "run_times": {"this_property": ["r²SCAN+SOC single point with band energies, 2 runs (5 atoms, 320 k-points, bands at 76 k-points): 8 to 9 s each on 16 vCPUs (AMD EPYC).", "r²SCAN+SOC single point with band energies, 4 runs (5 atoms, 320 k-points): from 10 s (bands at 29 k-points) to 36 s (bands at 24 k-points) on 4 vCPUs, summing to 68 s.", "Gaussian-process model of a hybrid's correction to the bands, 3 runs: 1 to 2 s each on 4 vCPUs (AMD EPYC), summing to 4 s.", "HSE06+SOC single point with band energies, 2 runs (5 atoms, 144 k-points, light settings): 54 s (bands at 20 k-points) and 59 s (bands at 25 k-points) on 16 vCPUs.", "BoltzTraP2, band interpolation and Boltzmann transport (5 atoms, 6 bands, 157 irreducible k-points): 9 s on 4 vCPUs (AMD EPYC).", "BoltzTraP2, band interpolation and search for valleys (5 atoms, 6 bands, 157 irreducible k-points): 6 s on 4 vCPUs (AMD EPYC).", "Together these used 40 vCPU-minutes."]}}